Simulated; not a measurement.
{"formula": "Ag2MgSnSe4", "space_group": "I-42m", "property": "surface energy and band edges", "of": {"face": "(1 0 1)", "termination": "half a plane of Mg, with Se at 0.70 Å beneath it as cut"}, "method": {"name": "r²SCAN+rVV10 on a slab", "program": "dft"}, "notes": ["The cut leaves half of one plane on each side, and a face that ends in a whole plane can have very different values.", "The cut breaks 4.9 Ag–Se (2.63 Å) and 4.9 Mg–Se (2.59 Å) bonds per nm², for the two new faces together.", "The slab is bare and stoichiometric. A learned potential (PET-OMat) chose its cut and starting positions, from which r²SCAN+rVV10 relaxed it.", "The values leave out spin–orbit coupling.", "The remaining notes are on the crystal's structure and ground state.", "r²SCAN+rVV10 puts Cu's and Ag's filled d levels too high, so such a compound's gap is typically 0.6 to 1.1 eV too narrow, and can close."], "caution": "Some of these results are doubtful; see the notes after them.", "values": {"surface_energy_J_per_m2": null, "ionisation_energy_eV": null, "electron_affinity_eV": null}, "structure": {"cell": {"a": 5.906, "c": 12.373}, "sites": [["Ag", "4d", 0, 0.5, 0.25], ["Mg", "2a", 0, 0, 0], ["Sn", "2b", 0, 0, 0.5], ["Se", "8i", 0.2475, 0.2475, 0.3788]], "relaxed_in": "r²SCAN+rVV10", "starting_structure": "a calculated one, made by putting other elements into a structure from the Materials Project or the Crystallography Open Database and relaxing it with the learned potential PET-OMat", "slab": {"atoms": 48, "thickness_A": 16.0, "surface_cell": {"a": 5.91, "b": 13.71, "gamma": 90.0}}}, "ground_state": {"method": "r²SCAN+rVV10", "program": "dft", "energy_above_hull_meV_per_atom": 32, "magnetic_order": "none"}, "notes_on_the_results": {"notes": ["More than 3.5 Å below the face, neighbouring atoms move 0.6 Å against each other as the slab relaxes, so it may no longer be a piece of this crystal. So its figures are unreliable, and none is given as a value.", "The remaining notes are on the crystal's structure and ground state.", "Another structure of this formula, one from Alexandria in space group I-4, lies 13 meV per atom below the crystal."], "on_the_method": {"known_error": "None applies, since it gives no value."}}, "run_times": {"this_property": ["The learned potential PET-OMat, first guess at the structure, which DFT may not use (8 atoms): 8 s on 4 vCPUs (AMD EPYC).", "The learned potential PET-OMat, screening and relaxations of candidate slabs, 3 runs (at most 128 atoms): from 76 s (1 face) to 3.1 min (13 faces) on 16 vCPUs, summing to 6.2 min.", "r²SCAN+rVV10 relaxation in a fixed cell (24 atoms, 16 k-points, cell with vacuum, 5 steps): 58 s on 4 vCPUs (Intel Xeon 6975P-C).", "r²SCAN+rVV10 relaxation in a fixed cell, 6 runs (cell with vacuum): from 34 s (32 atoms, 16 k-points, 4 steps) to 2.2 min (48 atoms, 8 k-points, 10 steps) on 16 vCPUs (AMD EPYC), summing to 8.0 min.", "r²SCAN+rVV10 single point, 5 runs: from 23 s (24 atoms, 9 k-points, cell with vacuum) to 1.7 min (24 atoms, 25 k-points, cell with vacuum) on 4 vCPUs, summing to 4.0 min.", "r²SCAN+rVV10 single point, 14 runs: from 18 s (32 atoms, 6 k-points, cell with vacuum) to 6.1 min (96 atoms, 25 k-points, cell with vacuum) on 16 vCPUs (AMD EPYC), summing to 20 min.", "r²SCAN+rVV10 single point with band energies, 3 runs (cell with vacuum): from 52 s (32 atoms, 25 k-points, bands at 28 k-points) to 3.0 min (64 atoms, 12 k-points, bands at 17 k-points) on 16 vCPUs (AMD EPYC), summing to 6.2 min.", "r²SCAN+rVV10 single point with band energies, 2 runs (8 atoms, bands at 1 k-point): 11 s (75 k-points) and 13 s (5×5×5 k-mesh) on 4 vCPUs (AMD EPYC).", "HSE06 single point with band energies (8 atoms, 75 k-points, bands at 1 k-point): 24 s on 16 vCPUs (AMD EPYC).", "HSE06 single point, 2 runs (cell with vacuum): 54 s (24 atoms, 9 k-points) and 1.9 min (32 atoms, 6 k-points) on 16 vCPUs (AMD EPYC).", "Together these used 12 vCPU-hours.", "These runs were for 5 cuts of its faces together."]}}